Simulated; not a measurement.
{"property": "binding of a point defect to a dislocation", "host": "ZnS", "host_structure": "zinc-blende", "dislocation": "30° Shockley partial", "burgers_vector": "1/6⟨112⟩, 2.20 Å long", "line": "⟨110⟩", "glide_plane": "{111}", "core": "S core", "form": "glide set, unreconstructed", "defect": "interstitial Na", "series": ["Interstitials at the 30° Shockley partial (S core) in ZnS, by defect", "Interstitial Na at the dislocations of ZnS, by dislocation"], "definition": "The defect's energy in the perfect crystal less that at its best place found at the core, each over the same cell without it, so that a positive value means attraction. The defect is defined by the atoms added and removed, and may take any shape. The main value has the Fermi level at the middle of each method's own gap, and on each side the charge that HSE06 makes stable there, among those found. The cores' own bands keep their filling.", "cell": "A periodic cell of 576 atoms, 15.2 Å long along the line, has two straight dislocations of opposite sign, joined by a ribbon of intrinsic stacking fault. Each lies 18 Å from the nearest other, and the cell was strained to cancel its mean stress, except along the line. The two cores are chemically unlike, and can carry opposite charges, which shifts each one's electrostatic potential. One dislocation takes the defect.", "method": "Plane-wave PAW DFT in our DFT code, at 0 K, with no vibrations or spin–orbit coupling. Every run has a cutoff of 330 eV (the middle of its fade, and below the program's default for many elements) and Gaussian smearing of 0.01 eV. r²SCAN relaxed the structures, at its own lattice. The values in HSE06 and a dielectric-dependent r²SCAN hybrid (18.4% exact exchange, which is 1/ε∞ in r²SCAN) are single points on those. Each supercell's energy follows our DFT code's search for lower electronic states, magnetic ones included. The reference is a perfect supercell of 576 atoms with the same length along the line. Forces are under 0.02 eV/Å, at the k-point (¼, ¼, ¼). Charged cells have Kumagai and Oba's correction, with r²SCAN's static permittivity (a mean of 8.5), and the two cells are aligned by the potential at the atoms farthest from the cores. A charge counts only where our own test finds its carriers bound to the defect, and not spread through the cell or along a core. A carrier that only a hybrid's own relaxation would trap is missed.", "search": "At the core the learned potential PET-MAD made 96 relaxations, from unlike hollows and other places and from random leaps. At each charge of the main search another learned potential relaxed 76 starts. In 192 more in all, the interstitial had changed places with a near atom. DFT relaxed 26 structures: the lowest of those, and at other charges its own lowest. The perfect crystal was searched likewise, with 12 in DFT.", "known_errors": "This kind of calculation missed its small check against measurements. In Si, r²SCAN binds neutral O 44% and neutral B 90% more strongly than measured, and neutral Au 53% more weakly, though measurements average over sites. A weaker check of sites, mostly against images of nitride alloys, passed with 9 of 10: in eight cases in GaN, AlN and diamond (four from one experiment) r²SCAN puts the solute on the observed side of the core, as its size alone would, and in GaN it picks the dislocation that gathers more Al, but not the one that gathers more Mg. Binding energies in other hosts, and the charge levels, are unchecked. In 15 repeats, a cell with 1.8 times the atoms changed r²SCAN's binding by 0.025 eV (3%) on average, and by up to 0.08 eV (20%) for a charged dopant in GaAs. In 5, a longer line changed it by 0.016 eV (1%) on average. In 29 random cases, two searches from different seeds, one twice as wide and neither with exchanges of atoms, gave main values within 0.05 eV in 25. For a vacancy and an interstitial in SiC they differed by 0.6 and 0.7 eV (19 and 66%). In 6 cases the energy at some charge differed by over 0.1 eV, so the other charges and the levels are less sure. On 67 bindings in 14 semiconductors, r²SCAN in VASP differed by 0.024 eV (2%) on average, and at most by 0.18 eV (43%), for Cu in InP. That leaves out five in which VASP ended in another spin state, and those in which it gave no value. In 58 tests of r²SCAN, PBEsol and RPBE on small cells, these settings gave forces within 0.5% of those at 600 eV with the default cores.", "doubts": ["A charged defect's binding here includes the electrostatic potential of a charged line, which depends on the distance to the other core, and in a real crystal on its screening.", "Some of these results are doubtful; see the notes after them."], "charge": {"at_the_core": 1, "in_the_perfect_crystal": 1}, "binding_energy_eV": {"r²SCAN": 1.67, "HSE06": 1.7, "dielectric-dependent r²SCAN hybrid": 1.72}, "agreement": "All find attraction. They span 0.05 eV, or 3% of their mean size.", "by_charge": {"+3": {"r²SCAN at the core": "6 S + 5 Zn at 2.67–3.29 Å, 0.0 μB, but not stable while the clean core is neutral, so the core itself may hold these carriers", "r²SCAN in the perfect crystal": "leaves holes in a band"}, "+2": {"r²SCAN at the core": "5 S + 5 Zn at 2.63–3.22 Å, 1.0 μB, but not stable while the clean core is neutral, so the core itself may hold these carriers", "r²SCAN in the perfect crystal": "not calculated"}, "+1": {"r²SCAN at the core": "6 S + 4 Zn at 2.62–3.09 Å, 0.0 μB", "r²SCAN in the perfect crystal": "4 Zn + 6 S at 2.59–2.70 Å, 0.0 μB", "binding_eV": {"r²SCAN": 1.67, "HSE06": 1.7}}, "0": {"r²SCAN at the core": "changes the other dislocation's bonds, probably by passing carriers to it", "r²SCAN in the perfect crystal": "6 S + 4 Zn at 2.56–2.96 Å, 1.0 μB, and metastable, as freeing carriers to a band gains 0.33 eV"}, "−1": {"r²SCAN at the core": "changes the other dislocation's bonds, probably by passing carriers to it", "r²SCAN in the perfect crystal": "6 S + 4 Zn at 2.55–3.03 Å, 0.0 μB, and metastable, as freeing carriers to a band gains 0.42 eV"}, "−3": {"r²SCAN at the core": "not calculated", "r²SCAN in the perfect crystal": "leaves electrons in a band"}}, "charge_levels": {"about": "Transitions between the charges that count, in eV above the perfect crystal's valence edge, so with no shallow, hydrogen-like ones. HSE06 has only the charges that r²SCAN makes stable, or nearly so, in or near its gap, at the core or in the crystal. The core's are given only within the window in which the clean core stays neutral, as judged by the clean array's bands and by opening or forming a bond to trap two carriers, with like trials of one.", "r²SCAN": {"crystal's_gap": 2.71, "in_the_perfect_crystal": "none found", "window": [0.99, 2.47], "at_the_core": "none found", "binding_eV_with_the_Fermi_level_at_the_window's_ends": [1.67, 1.67]}, "HSE06": {"crystal's_gap": 3.38, "in_the_perfect_crystal": "none found", "window": [1.42, 3.14], "at_the_core": "none found", "binding_eV_with_the_Fermi_level_at_the_window's_ends": [1.7, 1.7]}}, "by_place": {"about": "r²SCAN's binding at each unlike place that it relaxed, with the charge +1 there and in the perfect crystal.", "columns": ["x from the core's middle (Å)", "y", "the clean site's volume (% over the crystal's)", "nearest atoms", "binding (eV)"], "rows": [[-3.2, 1.4, 0.0, "6 S + 4 Zn at 2.62–3.09 Å", 1.67], [0.0, 1.4, 2.7, "6 S + 4 Zn at 2.61–3.06 Å", 1.67], [3.1, 1.3, 0.4, "6 S + 3 Zn at 2.45–3.06 Å", 1.65], [0.4, 1.2, 4.7, "4 S + 4 Zn at 2.53–3.06 Å", 1.61], [0.4, -0.4, 2.8, "5 S + 4 Zn at 2.48–3.09 Å", 1.31]]}, "structures_in_r²SCAN": {"about": "Of the main states. Atoms are given in Å from the guest, with z along the line, and at the core y normal to {111}. The crystal's nearest neighbours are 2.33 Å apart. An interstitial's clean site is the six nearest atoms of the clean cell. A Löwdin charge depends on its basis, and suits only a comparison of the two places.", "clean_core": {"period_ang": 3.81, "in_7.62_ang_of_line": {"rings_of_3_4_5_or_7_atoms": {}, "atoms_without_their_four_usual_neighbours": {"S bonded to 3 Zn": 2}}, "shortest_and_longest_bonds_ang": {"Zn–S": [2.24, 2.51]}, "least_and_greatest_bond_angle_deg": [86, 135]}, "at_the_core": {"ang_from_the_core's_middle": 3.5, "side": "away from the extra half-plane (stretched)", "clean_site's_Voronoi_volume_percent_over_the_crystal's": 0.0, "electron's_potential_energy_at_the_clean_site_over_the_far_atoms'_eV": 0.6, "nearest_atoms": "6 S + 4 Zn at 2.62–3.09 Å", "host_atoms_that_moved_over_0.3_bonds": 2, "Lowdin_charge_e": 0.62, "moment_added_to_the_cell_muB": 0.0, "charge_correction_eV": 0.09, "atoms": ["Na 0.00 0.00 0.00", "S 0.38 -1.58 -2.05", "S 0.47 -1.57 2.05", "S 2.08 1.59 0.55", "S -1.40 1.64 -1.63", "Zn -1.68 -0.77 2.09", "Zn -1.75 -0.78 -2.06", "Zn 2.51 -0.88 1.11", "Zn 0.93 2.40 -1.49", "S -1.38 1.61 2.19", "S -2.74 -1.44 0.02", "Zn 0.92 2.33 2.42", "Zn -2.52 2.42 0.29", "S 3.48 -1.55 -0.82", "Zn 1.75 -0.78 -3.67", "Zn 0.40 -3.82 1.67"]}, "in_the_perfect_crystal": {"nearest_atoms": "4 Zn + 6 S at 2.59–2.70 Å", "host_atoms_that_moved_over_0.3_bonds": 0, "Lowdin_charge_e": 0.61, "moment_added_to_the_cell_muB": 0.0, "charge_correction_eV": 0.09, "atoms": ["Na 0.00 0.00 0.00", "Zn 1.22 -0.87 -2.11", "Zn 1.22 -0.86 2.11", "Zn -2.44 -0.86 0.00", "Zn 0.00 2.59 0.00", "S -2.20 1.56 0.00", "S -1.10 -1.56 1.91", "S 1.10 1.56 1.91", "S 1.10 1.55 -1.91", "S -1.10 -1.56 -1.91", "S 2.20 -1.56 0.00"]}}, "notes_on_the_results": {"doubts": ["With the guest taken out again, the dislocation relaxed up to 0.03 eV below the clean cell in r²SCAN. In every method such a fall is taken off the binding of each state whose core has changed in that way, which the main one's hasn't. A state that is only about halfway there is unsure by the whole fall, and a level includes any difference between its two charges' falls.", "Atoms over two bonds from the defect moved by up to 0.9 Å, so the core has shifted or been rebuilt, and the value holds for one defect in each 15 Å of line."]}, "run_times": ["r²SCAN relaxation of the host alone in the dipole's cell, with a search for lower electronic states, in our DFT code (576 atoms): 43 s on one H100.", "a search of a defect's sites and shapes, with the learned potential PET-MAD, 2 runs (576 atoms): 319 to 647 s each on 16 vCPUs (AMD EPYC 9755).", "r²SCAN relaxation of the defect in the dipole's cell, with a search for lower electronic states, in our DFT code, 26 runs (577 atoms): 40 to 300 s each on one H100.", "relaxations with a learned potential, and not DFT, 15 runs (577 atoms): 4 to 29 s each on one shared H100.", "r²SCAN relaxation of the host after the guest has left, in the dipole's cell, with a search for lower electronic states, in our DFT code, 8 runs (576 atoms): 41 to 65 s each on one H100.", "HSE06 single point of the defect in the dipole's cell, with a search for lower electronic states, in our DFT code, 3 runs (577 atoms): 89 to 92 s each on one H100.", "HSE06 single point of the host alone in the dipole's cell, with a search for lower electronic states, in our DFT code (576 atoms): 93 s on one H100.", "r²SCAN relaxation of carriers that the clean core traps, in the dipole's cell, with a search for lower electronic states, in our DFT code, 7 runs (576 atoms): 48 to 412 s each on one H100.", "HSE06 single point of carriers that the clean core traps, in the dipole's cell, with a search for lower electronic states, in our DFT code, 3 runs (576 atoms): 89 to 92 s each on one H100.", "dielectric-dependent r²SCAN hybrid single point of the defect in the dipole's cell, with a search for lower electronic states, in our DFT code (577 atoms): 127 s on one H100.", "dielectric-dependent r²SCAN hybrid single point of the host alone in the dipole's cell, with a search for lower electronic states, in our DFT code (576 atoms): 127 s on one H100.", "r²SCAN relaxation of the host alone in the perfect supercell, with a search for lower electronic states, in our DFT code (576 atoms): 36 s on one H100.", "r²SCAN relaxation of the defect in the perfect supercell, with a search for lower electronic states, in our DFT code, 12 runs (577 atoms): 40 to 69 s each on one H100.", "HSE06 single point of the defect in the perfect supercell, with a search for lower electronic states, in our DFT code, 2 runs (577 atoms): 89 to 91 s each on one H100.", "HSE06 single point of the host alone in the perfect supercell, with a search for lower electronic states, in our DFT code (576 atoms): 92 s on one H100.", "dielectric-dependent r²SCAN hybrid single point of the defect in the perfect supercell, with a search for lower electronic states, in our DFT code (577 atoms): 126 s on one H100.", "dielectric-dependent r²SCAN hybrid single point of the host alone in the perfect supercell, with a search for lower electronic states, in our DFT code (576 atoms): 130 s on one H100."]}